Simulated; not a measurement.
{"formula": "Mn3VI8", "space_group": "R-3m", "property": "relaxed structure and formation energy", "method": {"name": "r²SCAN+U+rVV10 (U = 1.7 eV on Mn and 1 eV on V)", "program": "our DFT code", "known_error": "On oxides and halides with a U in our tests, it missed measured formation enthalpies by 0.03 eV per atom and volumes by 2% on average. Its competing phases and elements may have used any of our builds. Put on one zero, their energies agreed within 0.13 meV per atom in nine of ten, but about one magnetic run in fifty ended in another state."}, "notes": ["A learned potential took the relaxation's first steps, and DFT finished it. No distortion of lower symmetry was looked for, except any that an order of spins or orbitals brings, so the crystal may be unstable against one.", "The values with spin–orbit coupling rest on a further run, with no atom moved and the spins started along c. All the others leave it out. In our tests on six compounds, our DFT code and VASP differed by 0.01 eV per atom on average in the coupling's effect on the formation energy.", "The hull is built from a list of measured and predicted phases of these elements, in the same method. Most of those were relaxed by a learned potential and then loosely by DFT, which in a few left the potential's cell as it was.", "The energies of the metals with a U, and of O₂, F₂ and Cl₂, each have a shift that is fitted to measured formation enthalpies.", "A label such as I1 counts that element's sites, in the structure's order.", "The formation energy is relative to Mn's fitted energy, V's fitted energy and solid I₂.", "Our list of phases has no other structure of this formula, so none was compared.", "Its gap is called direct or indirect in the zone of the magnetic cell, which is twice as large as the crystal's primitive cell and folds its bands.", "In our tests on five chlorides and bromides, the gap in r²SCAN with a U was up to 1.5 eV too narrow.", "With spin–orbit coupling a gap in r²SCAN+U+rVV10 is usually too narrow, so it needn't be nearer the real one than the gap without.", "r²SCAN+U+rVV10 can choose the wrong magnetic order, or give one to a crystal that really has none."], "caution": "Some of these results are doubtful; see the notes after them.", "values": {"formation_energy_eV_per_atom": -0.83, "energy_above_hull_meV_per_atom": 0, "band_gap_eV": 2.64, "gap_is_direct": true, "least_direct_gap_eV": 2.64, "density_g_per_cm3": 5.05, "volume_Å3_per_atom": 33.75, "magnetic_order": "antiferromagnetic", "kind_of_order_is_decided_in_this_method": true, "net_moment_μB_per_formula_unit": 0.0, "formation_energy_with_spin_orbit_eV_per_atom": -0.811, "band_gap_with_spin_orbit_eV": 2.49, "dimensions_of_bonding": 2, "is_polar": false, "nearest_neighbours_Å": {"V–I": 2.87, "Mn–I": 2.91}, "neighbours": {"Mn": "6 I at 2.91 Å [MnI₆ octahedron]", "V": "6 I at 2.87 Å [VI₆ octahedron]", "I1": "3 Mn at 2.91 Å", "I2": "1 V at 2.87 Å and 2 Mn at 2.91 Å"}, "lowest_mixture_of_other_formulas": [{"formula": "MnI2", "space_group": "P-3m1", "share_of_atoms": 0.625, "formation_energy_eV_per_atom": -0.848, "structure_is_from": "the Materials Project"}, {"formula": "MnV2I6", "space_group": "C2/m", "share_of_atoms": 0.375, "formation_energy_eV_per_atom": -0.799, "structure_is_from": "Alexandria"}], "energy_above_that_mixture_meV_per_atom": 0}, "structure": {"cell": {"a": 8.266, "c": 20.533}, "sites": [["Mn", "9d", 0.5, 0, 0.5], ["V", "3b", 0, 0, 0.5], ["I", "6c", 0, 0, 0.2482], ["I", "18h", 0.1645, 0.8355, 0.5802]], "relaxed_in": "r²SCAN+U+rVV10 (U = 1.7 eV on Mn and 1 eV on V)", "before_relaxation": {"source": "a guess, made by putting other elements into another crystal's structure, and relaxing or resizing it with learned potentials", "space_group": "R-3m", "cell": {"a": 8.29, "c": 22.502}, "sites": [["Mn", "9d", 0.5, 0, 0.5], ["V", "3b", 0, 0, 0.5], ["I", "6c", 0, 0, 0.2403], ["I", "18h", 0.1646, 0.8354, 0.5727]]}}, "notes_on_the_results": {"notes": ["Through its 6 I, Mn shares edges with 4 Mn and 2 V. Through its 6 I, V shares edges with 6 Mn.", "The strongest bonds, judged by their lengths, form layers, and the shortest contact between those is I–I at 4.24 Å.", "Occupations of the d shells' natural orbitals, out of 1 for each spin, with U = 1.7 eV on Mn and 1 eV on V: Mn, majority 1.00 × 5 and minority 0.11 × 2, 0.02 × 3; V, majority 0.99 × 3, 0.19 × 2 and minority 0.14 × 2, 0.03 × 3.", "Its band edges weren't searched for again with spin–orbit coupling, so its gap with that may be too wide."]}, "run_times": {"relaxation_and_ground_state": ["The learned potential PET-OMat, first guess at the structure, which DFT may not use (12 atoms): 10 s on 4 vCPUs (AMD EPYC).", "Our DFT code, r²SCAN+U+rVV10 single point, 8 runs (12 atoms, spin-polarised): from 11 s (16 k-points, light settings) to 33 s (50 k-points, light settings) on 4 vCPUs (Intel Xeon), summing to 2.9 min.", "Our DFT code, r²SCAN+U+rVV10 single point, 7 runs (spin-polarised, light settings): from 6 s (24 atoms, 16 k-points) to 15 s (12 atoms, 50 k-points) on 16 vCPUs, summing to 73 s.", "Our DFT code, r²SCAN+U+rVV10 relaxation, 5 runs (spin-polarised): from 11 s (12 atoms, 3×3×3 k-mesh, 4 steps) to 28 s (24 atoms, 49 k-points, 2 steps) on 16 vCPUs (Intel Xeon), summing to 1.7 min.", "Our DFT code, r²SCAN+U+rVV10 single point with band energies, 3 runs (24 atoms, spin-polarised): from 14 s (49 k-points, bands at 8 k-points) to 62 s (49 k-points, bands at 20 k-points) on 16 vCPUs, summing to 98 s.", "Our DFT code, r²SCAN+U+rVV10+SOC single point with band energies (24 atoms, 16 k-points, bands at 6 k-points): 54 s on 16 vCPUs (Intel Xeon).", "Together these used 1.7 vCPU-hours."]}}